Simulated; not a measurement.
{"formula": "Al3TiN4", "space_group": "Pm-3m", "property": "a calculation that gave no result", "of": {"calculation": "a core-hole calculation", "settings": {"element": "Al", "functional": "hse06"}}, "method": {"name": "a core-hole calculation in HSE06, for the crystal as relaxed in r²SCAN", "program": "dft"}, "caution": "The crystal's structure or ground state is in some doubt; see the notes after the results.", "structure": {"cell": {"a": 4.109}, "sites": [["Al", "3c", 0, 0.5, 0.5], ["Ti", "1a", 0, 0, 0], ["N", "1b", 0.5, 0.5, 0.5], ["N", "3d", 0.5, 0, 0]], "relaxed_in": "r²SCAN", "starting_structure": "an ordered model of a disordered alloy, made by putting other elements into a structure from the Materials Project or the Crystallography Open Database and relaxing it with the learned potential PET-OMat"}, "ground_state": {"method": "r²SCAN", "program": "dft", "energy_above_hull_meV_per_atom": 293, "magnetic_order": "ferromagnetic", "kind_of_order_is_decided_in_this_method": false}, "notes_on_the_results": {"notes": ["The DFT code gave no binding energy, since with the hole the supercell's moments or occupations changed by more than it allows for a hole.", "The remaining notes are on the crystal's structure and ground state.", "The magnetic order is undecided, since the lowest states are too close to rank with confidence. DFT often gives a metal weak moments that the real one lacks, so this one's may not be real."]}, "run_times": {"this_calculation": ["HSE06 single point, 2 runs (8 atoms, 432 k-points, spin-polarised): 53 to 65 s each on 16 vCPUs (AMD EPYC).", "HSE06 ΔSCF core-level binding energy from a ground state and a core-hole run, with its final state rejected (64 atoms, 54 k-points, spin-polarised): 88 min on 32 vCPUs (AMD EPYC).", "Together these used 47 vCPU-hours."]}}